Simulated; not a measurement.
{"subject": "A step of wet etching: the Si–N bond of Si(NH₂)₂F–NHSiH₃, attacked in water by NH₂OH, by its O, with 3 further water molecules", "context": "The cluster is a free molecule that stands for one site of silicon nitride, with no lattice to hold it. The etchant is met in hydroxylamine strippers. Clusters and etchants are crossed systematically, so this needn't be a workable etch, and one step's rate isn't a film's etch rate.", "cluster_smiles": "N[Si:1](N)(F)[NH:2][SiH3]", "etchant_smiles": "[OH:3]N", "numbered_atoms": "1 is the centre, 2 leaves it, and 3 or an atom like it attacks. Protons on N, O, S and halogens are free to move, so the names are of the starting forms.", "total_charge": 0, "method": {"search": "A learned potential (OrbMol-v2), with a correction for the solvent that we fitted to DFT, searched at random for the complexes, intermediates and saddles, with protons passing directly or by way of the other molecules. It kept only paths on which the named etchant breaks the named bond, though a water may bind the centre too, and which leave the cluster's other bonds whole. So an attack by another of the molecules, on another bond or on a capping group may be faster. Most of that search ran on a quicker network that we taught to copy the potential, which then refined the lowest. All structures are closed shells, so no path by way of radicals, or of the solid's own electrons and holes, was searched.", "structures_and_vibrations": "B3LYP-D4 in PySCF, in a C-PCM continuum of water with SMD's radii (but at least 2 Å for metals), then converged the lowest candidates, followed each saddle downhill to both its ends by relaxations in short steps, and gave the vibrations, by differences of its forces. Its basis is def2-SVP on H to F, and def2-TZVP on heavier atoms without the main groups' f functions, with diffuse functions on N, chalcogens and halogens. Every structure, vibration and energy here is from DFT or beyond. ", "energies": "Final energies are single points by PySCF, in the def2-TZVPD basis with density fitting, in SMD's continuum of water at 25 °C, with SMD18's radii for Br and I and at least 2 Å for each metal. Elements past Kr have def2's scalar-relativistic core potentials, and there is no other relativity, no spin–orbit coupling and no counterpoise correction. The second continuum is C-PCM, with 1.2 times the van der Waals radii (1.32 Å for H, and at least 2.4 Å for metals) and no surface tensions. The values in a vacuum are on the same structures. There most ions with two or more negative charges don't bind their last electrons, which only the basis holds in. CCSD(T) is a composite estimate of its basis limit in a vacuum, with ωB97M-V's solvation energy added: Hartree–Fock in quadruple zeta, MP2's correlation extrapolated from triple and quadruple zeta (both by PySCF), and Psi4's DLPNO-CCSD(T) less its local MP2 in triple zeta, with its normal cut-offs, but for a tight one on pairs and looser ones on triples. The bases are jun-cc-pV(n+d)Z for H, B to F and Al to Cl, cc-pwCVnZ for the d block, and aug-cc-pwCVnZ less its highest diffuse shell for the heavier p block, with core potentials from Cu on. The d block's outer cores and the heavier p block's d shells are correlated, and other cores are frozen. On 14 small reactions of ours, the local approximation was 0.014 eV (0.6% of their mean size) from canonical CCSD(T) on average, and at most 0.04 eV (3%), and bound every complex a little too weakly.", "charges_and_bond_orders": "Charges, Wiberg's bond orders (both in intrinsic atomic orbitals) and frontier levels are ωB97M-V's in SMD. Atoms are numbered by their lines in that point's own structure, and angles are in degrees.", "free_energies": "A free energy adds to each method's energy the zero-point and thermal terms of a rigid rotor and harmonic oscillator, with Grimme's free-rotor entropy for soft modes, at 1 mol/L. Each state is the lowest arrangement that was found for it, with no symmetry number or entropy of conformers, so values are for one bond. Changes of conformer and of hydrogen bonds, the moves of protons away from an intermediate's centre or within the reactants' and products' complexes, and a metal's uptake of water are all taken to be fast.", "barriers_and_rates": "The barrier is the largest rise in free energy along the path, from the separate reactants, their complex, or any intermediate that is reached before that rise's top. B3LYP-D4, with estimated thermal terms, judges which minima off the path are so reached. But where such a minimum seemed deep enough to raise the barrier, and its way in lay within about 30 kJ/mol of that top, ωB97M-V at 25 °C settles it for all methods. Every method's barrier is along the path that is lowest by ωB97M-V, which needn't be its own lowest. Rates are Eyring's, with no tunnelling or recrossing. The continuum is that of pure water at 25 °C at every temperature, which is a rough stand-in for a hot or concentrated bath, and its own entropy is counted in the energy. Bringing molecules together costs a gas's entropy here, so a barrier from the separate reactants probably grows too fast with temperature, by roughly 15 kJ/mol in 100 K, and these rates give no reliable activation energy."}, "known_errors": "These calculations missed their check against measurements, in every method. On 31 measured rates of molecules in water, ωB97M-V's barriers are 13 kJ/mol (17%) off on average, which is over a hundredfold in rate. It orders 49 of 53 clearly different pairs of molecules' rates rightly, but its differences are about as far off as the measured ones are large. Against 19 etch rates of Si, Ge and their compounds, each taken as one site's barrier, it's 27 kJ/mol (30%) off, and orders only 16 of 21 clear pairs rightly, so it doesn't predict selectivities. Its 22 activation energies are 30 kJ/mol (51%) too low on average. No molecule tested an oxidation, fluoride's attack on Si, or any bond of Si or Ge but Si–O, and nothing tested HfO₂, ZrO₂, a low-k film or any III–V compound but AlN. For Si–N bonds, ωB97M-V's barriers are 38 kJ/mol (40%) too low on average against six etch rates of silicon nitride, and they wrongly make it faster than silica in dilute HF. In our own tests, three new searches in place of the one, with an earlier and less thorough way of following them up, moved 102 barriers by 4 kJ/mol (6%) on average, 13 of them by over 10, and by at most 26. Converging and vibrating the structures again in a triple-zeta basis on every atom moved 21 smaller cases' barriers by 1.2 kJ/mol (1.4%) on average, and by at most 4. The forces leave out the grid's response. Adding it, on a finer grid, moved 34 structures' free energies by 0.3 kJ/mol on average (0.4% of a typical barrier), and by at most 3.", "separate_reactants": {"about": "The zero of every level is the cluster alone at 1 mol/L, and the etchant together with its waters at 1 mol/L, each in the continuum.", "cluster": {"centre": "Si2", "centre's_charge": 1.85, "centre's_neighbours": [{"atoms": "Si2–N5", "group": "NH(Si), which leaves", "length_ang": 1.715, "bond_order": 0.76, "charge": -1.21, "hydrogen_bonds_accepted": 0}, {"atoms": "Si2–N1", "group": "NH₂", "length_ang": 1.704, "bond_order": 0.82, "charge": -1.06, "hydrogen_bonds_accepted": 0, "angle_from_the_leaving_atom": 121}, {"atoms": "Si2–N3", "group": "NH₂", "length_ang": 1.691, "bond_order": 0.86, "charge": -1.05, "hydrogen_bonds_accepted": 0, "angle_from_the_leaving_atom": 106}, {"atoms": "Si2–F4", "group": "F", "length_ang": 1.635, "bond_order": 0.59, "charge": -0.6, "hydrogen_bonds_accepted": 0, "angle_from_the_leaving_atom": 104}], "highest_filled_eV": -9.524, "lowest_empty_eV": 0.815}, "etchant_with_its_waters": {"molecules": "H₃NO + 3 H₂O", "highest_filled_eV": -10.059}}, "mechanism": "associative: the centre takes a new group, and the bond breaks afterwards", "lowest_path_found": [{"point": "the reactants' complex", "molecules": "Si₂H₈N₃F + H₃NO + 3 H₂O", "free_energy_at_25_C_kJ_per_mol": {"ωB97M-V": 23.1, "PBE0-D3(BJ)": 18.9, "r²SCAN-D4": 18.5, "LC-ωPBE-D3(BJ)": 23.5, "ωB97M-V in C-PCM": 33.7}, "energy_without_thermal_terms_by_ωB97M-V_kJ_per_mol": -39.2, "centre": "Si2", "centre's_charge": 1.87, "centre's_neighbours": [{"atoms": "Si2–N5", "group": "NH(Si), which leaves", "length_ang": 1.705, "bond_order": 0.8, "charge": -1.2, "hydrogen_bonds_accepted": 0}, {"atoms": "Si2–N1", "group": "NH₂", "length_ang": 1.721, "bond_order": 0.78, "charge": -1.02, "hydrogen_bonds_accepted": 1, "angle_from_the_leaving_atom": 115}, {"atoms": "Si2–N3", "group": "NH₂", "length_ang": 1.705, "bond_order": 0.82, "charge": -1.03, "hydrogen_bonds_accepted": 1, "angle_from_the_leaving_atom": 111}, {"atoms": "Si2–F4", "group": "F", "length_ang": 1.632, "bond_order": 0.61, "charge": -0.59, "hydrogen_bonds_accepted": 0, "angle_from_the_leaving_atom": 103}]}, {"point": "saddle 1", "what": "Between the two ends of its descents, Si2–O10 forms.", "unstable_mode_per_cm": "72i", "that_mode_mostly_changes": ["Si2–O10"], "free_energy_at_25_C_kJ_per_mol": {"ωB97M-V": 41.8, "PBE0-D3(BJ)": 41.5, "r²SCAN-D4": 38.2, "LC-ωPBE-D3(BJ)": 44.0, "ωB97M-V in C-PCM": 47.7}, "energy_without_thermal_terms_by_ωB97M-V_kJ_per_mol": -22.3, "centre": "Si2", "centre's_charge": 1.85, "centre's_neighbours": [{"atoms": "Si2–N5", "group": "NH(Si), which leaves", "length_ang": 1.708, "bond_order": 0.79, "charge": -1.19, "hydrogen_bonds_accepted": 0}, {"atoms": "Si2–N1", "group": "NH₂", "length_ang": 1.726, "bond_order": 0.77, "charge": -1.02, "hydrogen_bonds_accepted": 1, "angle_from_the_leaving_atom": 117}, {"atoms": "Si2–N3", "group": "NH₂", "length_ang": 1.73, "bond_order": 0.77, "charge": -1.01, "hydrogen_bonds_accepted": 1, "angle_from_the_leaving_atom": 113}, {"atoms": "Si2–F4", "group": "F", "length_ang": 1.64, "bond_order": 0.59, "charge": -0.6, "hydrogen_bonds_accepted": 0, "angle_from_the_leaving_atom": 101}, {"atoms": "Si2–O10", "group": "OH₂", "length_ang": 2.8, "bond_order": 0.08, "charge": -0.83, "hydrogen_bonds_accepted": 0, "angle_from_the_leaving_atom": 80}]}, {"point": "intermediate 1", "what": "an adduct", "molecules": "Si₂H₁₀N₃OF + H₃NO + 2 H₂O", "free_energy_at_25_C_kJ_per_mol": {"ωB97M-V": 32.0, "PBE0-D3(BJ)": 28.5, "r²SCAN-D4": 22.1, "LC-ωPBE-D3(BJ)": 29.7, "ωB97M-V in C-PCM": 34.9}, "energy_without_thermal_terms_by_ωB97M-V_kJ_per_mol": -42.5, "centre": "Si2", "centre's_charge": 1.79, "centre's_neighbours": [{"atoms": "Si2–N5", "group": "NH(Si), which leaves", "length_ang": 1.736, "bond_order": 0.75, "charge": -1.19, "hydrogen_bonds_accepted": 0}, {"atoms": "Si2–N1", "group": "NH₂", "length_ang": 1.749, "bond_order": 0.74, "charge": -1.0, "hydrogen_bonds_accepted": 1, "angle_from_the_leaving_atom": 119}, {"atoms": "Si2–N3", "group": "NH₂", "length_ang": 1.758, "bond_order": 0.73, "charge": -1.0, "hydrogen_bonds_accepted": 1, "angle_from_the_leaving_atom": 118}, {"atoms": "Si2–F4", "group": "F", "length_ang": 1.717, "bond_order": 0.48, "charge": -0.64, "hydrogen_bonds_accepted": 0, "angle_from_the_leaving_atom": 91}, {"atoms": "Si2–O10", "group": "OH₂", "length_ang": 1.947, "bond_order": 0.38, "charge": -0.74, "hydrogen_bonds_accepted": 0, "angle_from_the_leaving_atom": 90}]}, {"point": "saddle 2", "what": "Between the two ends of its descents, H25 moves from O10 to N8.", "unstable_mode_per_cm": "829i", "that_mode_mostly_changes": ["O10–H25", "N8–H25"], "free_energy_at_25_C_kJ_per_mol": {"ωB97M-V": 35.3, "PBE0-D3(BJ)": 26.6, "r²SCAN-D4": 16.9, "LC-ωPBE-D3(BJ)": 29.1, "ωB97M-V in C-PCM": 36.8}, "energy_without_thermal_terms_by_ωB97M-V_kJ_per_mol": -30.9, "centre": "Si2", "centre's_charge": 1.79, "centre's_neighbours": [{"atoms": "Si2–N5", "group": "NH(Si), which leaves", "length_ang": 1.743, "bond_order": 0.74, "charge": -1.18, "hydrogen_bonds_accepted": 0}, {"atoms": "Si2–N1", "group": "NH₂", "length_ang": 1.756, "bond_order": 0.73, "charge": -1.0, "hydrogen_bonds_accepted": 1, "angle_from_the_leaving_atom": 120}, {"atoms": "Si2–N3", "group": "NH₂", "length_ang": 1.774, "bond_order": 0.69, "charge": -0.99, "hydrogen_bonds_accepted": 1, "angle_from_the_leaving_atom": 118}, {"atoms": "Si2–F4", "group": "F", "length_ang": 1.747, "bond_order": 0.45, "charge": -0.65, "hydrogen_bonds_accepted": 0, "angle_from_the_leaving_atom": 89}, {"atoms": "Si2–O10", "group": "OH", "length_ang": 1.846, "bond_order": 0.46, "charge": -0.82, "hydrogen_bonds_accepted": 1, "angle_from_the_leaving_atom": 92}], "other_changing_bonds": [{"atoms": "N8–H25", "length_ang": 1.267, "bond_order": 0.46}, {"atoms": "O10–H25", "length_ang": 1.241, "bond_order": 0.39}]}, {"point": "intermediate 2", "what": "an adduct", "molecules": "Si₂H₉N₃OF⁻ + H₄NO⁺ + 2 H₂O", "free_energy_at_25_C_kJ_per_mol": {"ωB97M-V": 33.7, "PBE0-D3(BJ)": 24.7, "r²SCAN-D4": 19.9, "LC-ωPBE-D3(BJ)": 25.9, "ωB97M-V in C-PCM": 39.0}, "energy_without_thermal_terms_by_ωB97M-V_kJ_per_mol": -38.5, "centre": "Si2", "centre's_charge": 1.79, "centre's_neighbours": [{"atoms": "Si2–N5", "group": "NH(Si), which leaves", "length_ang": 1.772, "bond_order": 0.69, "charge": -1.17, "hydrogen_bonds_accepted": 1}, {"atoms": "Si2–N1", "group": "NH₂", "length_ang": 1.755, "bond_order": 0.74, "charge": -1.0, "hydrogen_bonds_accepted": 1, "angle_from_the_leaving_atom": 124}, {"atoms": "Si2–N3", "group": "NH₂", "length_ang": 1.788, "bond_order": 0.67, "charge": -0.96, "hydrogen_bonds_accepted": 1, "angle_from_the_leaving_atom": 116}, {"atoms": "Si2–F4", "group": "F", "length_ang": 1.751, "bond_order": 0.46, "charge": -0.68, "hydrogen_bonds_accepted": 0, "angle_from_the_leaving_atom": 90}, {"atoms": "Si2–O10", "group": "OH", "length_ang": 1.786, "bond_order": 0.52, "charge": -0.9, "hydrogen_bonds_accepted": 1, "angle_from_the_leaving_atom": 88}]}, {"point": "saddle 3", "what": "Between the two ends of its descents, H20 moves from O7 to N3.", "unstable_mode_per_cm": "701i", "that_mode_mostly_changes": ["N3–H20", "O7–H20"], "free_energy_at_25_C_kJ_per_mol": {"ωB97M-V": 29.6, "PBE0-D3(BJ)": 18.8, "r²SCAN-D4": 13.0, "LC-ωPBE-D3(BJ)": 20.4, "ωB97M-V in C-PCM": 36.9}, "energy_without_thermal_terms_by_ωB97M-V_kJ_per_mol": -36.4, "note": "By ωB97M-V, with the thermal terms, it lies under a neighbouring minimum, and so is no barrier from that side.", "centre": "Si2", "centre's_charge": 1.8, "centre's_neighbours": [{"atoms": "Si2–N5", "group": "NH(Si), which leaves", "length_ang": 1.764, "bond_order": 0.71, "charge": -1.17, "hydrogen_bonds_accepted": 1}, {"atoms": "Si2–N1", "group": "NH₂", "length_ang": 1.75, "bond_order": 0.76, "charge": -1.0, "hydrogen_bonds_accepted": 1, "angle_from_the_leaving_atom": 126}, {"atoms": "Si2–N3", "group": "NH₂", "length_ang": 1.811, "bond_order": 0.62, "charge": -0.91, "hydrogen_bonds_accepted": 1, "angle_from_the_leaving_atom": 116}, {"atoms": "Si2–F4", "group": "F", "length_ang": 1.747, "bond_order": 0.46, "charge": -0.67, "hydrogen_bonds_accepted": 0, "angle_from_the_leaving_atom": 90}, {"atoms": "Si2–O10", "group": "OH", "length_ang": 1.78, "bond_order": 0.53, "charge": -0.9, "hydrogen_bonds_accepted": 1, "angle_from_the_leaving_atom": 88}], "other_changing_bonds": [{"atoms": "N3–H20", "length_ang": 1.349, "bond_order": 0.39}, {"atoms": "O7–H20", "length_ang": 1.172, "bond_order": 0.47}]}, {"point": "intermediate 3", "what": "an adduct", "molecules": "Si₂H₁₀N₃OF + H₃NO + 2 H₂O", "free_energy_at_25_C_kJ_per_mol": {"ωB97M-V": -22.1, "PBE0-D3(BJ)": -21.7, "r²SCAN-D4": -29.2, "LC-ωPBE-D3(BJ)": -23.0, "ωB97M-V in C-PCM": -10.9}, "energy_without_thermal_terms_by_ωB97M-V_kJ_per_mol": -98.6, "centre": "Si2", "centre's_charge": 1.8, "centre's_neighbours": [{"atoms": "Si2–N5", "group": "NH(Si), which leaves", "length_ang": 1.732, "bond_order": 0.76, "charge": -1.19, "hydrogen_bonds_accepted": 0}, {"atoms": "Si2–N1", "group": "NH₃", "length_ang": 1.968, "bond_order": 0.44, "charge": -0.77, "hydrogen_bonds_accepted": 0, "angle_from_the_leaving_atom": 91}, {"atoms": "Si2–N3", "group": "NH₂", "length_ang": 1.755, "bond_order": 0.72, "charge": -1.0, "hydrogen_bonds_accepted": 1, "angle_from_the_leaving_atom": 123}, {"atoms": "Si2–F4", "group": "F", "length_ang": 1.745, "bond_order": 0.45, "charge": -0.61, "hydrogen_bonds_accepted": 1, "angle_from_the_leaving_atom": 90}, {"atoms": "Si2–O9", "group": "OH", "length_ang": 1.68, "bond_order": 0.7, "charge": -0.92, "hydrogen_bonds_accepted": 0, "angle_from_the_leaving_atom": 120}]}, {"point": "saddle 4", "what": "Between the two ends of its descents, H14 moves from O7 to N3.", "unstable_mode_per_cm": "888i", "that_mode_mostly_changes": ["N3–H14", "O7–H14"], "free_energy_at_25_C_kJ_per_mol": {"ωB97M-V": 6.1, "PBE0-D3(BJ)": -2.7, "r²SCAN-D4": -13.8, "LC-ωPBE-D3(BJ)": 0.0, "ωB97M-V in C-PCM": 19.2}, "energy_without_thermal_terms_by_ωB97M-V_kJ_per_mol": -55.6, "note": "By ωB97M-V, with the thermal terms, it lies under a neighbouring minimum, and so is no barrier from that side.", "centre": "Si2", "centre's_charge": 1.82, "centre's_neighbours": [{"atoms": "Si2–N5", "group": "NH(Si), which leaves", "length_ang": 1.729, "bond_order": 0.78, "charge": -1.19, "hydrogen_bonds_accepted": 0}, {"atoms": "Si2–N1", "group": "NH₃", "length_ang": 2.005, "bond_order": 0.42, "charge": -0.76, "hydrogen_bonds_accepted": 0, "angle_from_the_leaving_atom": 89}, {"atoms": "Si2–N3", "group": "NH₂", "length_ang": 1.859, "bond_order": 0.57, "charge": -0.89, "hydrogen_bonds_accepted": 1, "angle_from_the_leaving_atom": 96}, {"atoms": "Si2–F4", "group": "F", "length_ang": 1.665, "bond_order": 0.54, "charge": -0.6, "hydrogen_bonds_accepted": 1, "angle_from_the_leaving_atom": 118}, {"atoms": "Si2–O9", "group": "OH", "length_ang": 1.653, "bond_order": 0.76, "charge": -0.95, "hydrogen_bonds_accepted": 0, "angle_from_the_leaving_atom": 124}], "other_changing_bonds": [{"atoms": "N3–H14", "length_ang": 1.298, "bond_order": 0.43}, {"atoms": "O7–H14", "length_ang": 1.211, "bond_order": 0.43}]}, {"point": "intermediate 4", "what": "an adduct", "molecules": "Si₂H₁₁N₃OF⁺ + H₂NO⁻ + 2 H₂O", "free_energy_at_25_C_kJ_per_mol": {"ωB97M-V": 8.8, "PBE0-D3(BJ)": -0.5, "r²SCAN-D4": -11.2, "LC-ωPBE-D3(BJ)": 1.5, "ωB97M-V in C-PCM": 24.8}, "energy_without_thermal_terms_by_ωB97M-V_kJ_per_mol": -60.2, "centre": "Si2", "centre's_charge": 1.83, "centre's_neighbours": [{"atoms": "Si2–N5", "group": "NH(Si), which leaves", "length_ang": 1.723, "bond_order": 0.79, "charge": -1.19, "hydrogen_bonds_accepted": 0}, {"atoms": "Si2–N1", "group": "NH₃", "length_ang": 1.971, "bond_order": 0.44, "charge": -0.76, "hydrogen_bonds_accepted": 0, "angle_from_the_leaving_atom": 91}, {"atoms": "Si2–N3", "group": "NH₃", "length_ang": 1.93, "bond_order": 0.49, "charge": -0.79, "hydrogen_bonds_accepted": 0, "angle_from_the_leaving_atom": 94}, {"atoms": "Si2–F4", "group": "F", "length_ang": 1.656, "bond_order": 0.55, "charge": -0.6, "hydrogen_bonds_accepted": 1, "angle_from_the_leaving_atom": 118}, {"atoms": "Si2–O9", "group": "OH", "length_ang": 1.635, "bond_order": 0.79, "charge": -0.97, "hydrogen_bonds_accepted": 0, "angle_from_the_leaving_atom": 125}], "imaginary_modes_counted_as_real_per_cm": ["8i"]}, {"point": "saddle 5", "what": "Between the two ends of its descents, Si2–O7 forms.", "unstable_mode_per_cm": "102i", "that_mode_mostly_changes": ["Si2–O7"], "free_energy_at_25_C_kJ_per_mol": {"ωB97M-V": 39.1, "PBE0-D3(BJ)": 32.3, "r²SCAN-D4": 19.5, "LC-ωPBE-D3(BJ)": 34.7, "ωB97M-V in C-PCM": 47.7}, "energy_without_thermal_terms_by_ωB97M-V_kJ_per_mol": -30.9, "centre": "Si2", "centre's_charge": 1.84, "centre's_neighbours": [{"atoms": "Si2–N5", "group": "NH(Si), which leaves", "length_ang": 1.726, "bond_order": 0.73, "charge": -1.21, "hydrogen_bonds_accepted": 0}, {"atoms": "Si2–N1", "group": "NH₃", "length_ang": 1.948, "bond_order": 0.46, "charge": -0.76, "hydrogen_bonds_accepted": 0, "angle_from_the_leaving_atom": 98}, {"atoms": "Si2–N3", "group": "NH₃", "length_ang": 1.952, "bond_order": 0.46, "charge": -0.76, "hydrogen_bonds_accepted": 0, "angle_from_the_leaving_atom": 98}, {"atoms": "Si2–F4", "group": "F", "length_ang": 1.664, "bond_order": 0.56, "charge": -0.61, "hydrogen_bonds_accepted": 0, "angle_from_the_leaving_atom": 107}, {"atoms": "Si2–O7", "group": "O(N)", "length_ang": 2.999, "bond_order": 0.07, "charge": -0.68, "hydrogen_bonds_accepted": 2, "angle_from_the_leaving_atom": 177}, {"atoms": "Si2–O9", "group": "OH", "length_ang": 1.647, "bond_order": 0.76, "charge": -0.98, "hydrogen_bonds_accepted": 0, "angle_from_the_leaving_atom": 106}]}, {"point": "intermediate 5", "what": "an adduct", "molecules": "Si₂H₁₃N₄O₂F + 2 H₂O", "free_energy_at_25_C_kJ_per_mol": {"ωB97M-V": -40.0, "PBE0-D3(BJ)": -34.4, "r²SCAN-D4": -46.5, "LC-ωPBE-D3(BJ)": -43.7, "ωB97M-V in C-PCM": -28.6}, "energy_without_thermal_terms_by_ωB97M-V_kJ_per_mol": -110.2, "centre": "Si2", "centre's_charge": 1.79, "centre's_neighbours": [{"atoms": "Si2–N5", "group": "NH(Si), which leaves", "length_ang": 1.787, "bond_order": 0.65, "charge": -1.19, "hydrogen_bonds_accepted": 0}, {"atoms": "Si2–N1", "group": "NH₃", "length_ang": 1.98, "bond_order": 0.42, "charge": -0.75, "hydrogen_bonds_accepted": 0, "angle_from_the_leaving_atom": 92}, {"atoms": "Si2–N3", "group": "NH₃", "length_ang": 1.983, "bond_order": 0.42, "charge": -0.75, "hydrogen_bonds_accepted": 0, "angle_from_the_leaving_atom": 92}, {"atoms": "Si2–F4", "group": "F", "length_ang": 1.719, "bond_order": 0.47, "charge": -0.64, "hydrogen_bonds_accepted": 0, "angle_from_the_leaving_atom": 90}, {"atoms": "Si2–O7", "group": "O(N)", "length_ang": 1.813, "bond_order": 0.52, "charge": -0.63, "hydrogen_bonds_accepted": 1, "angle_from_the_leaving_atom": 174}, {"atoms": "Si2–O9", "group": "OH", "length_ang": 1.728, "bond_order": 0.6, "charge": -0.93, "hydrogen_bonds_accepted": 1, "angle_from_the_leaving_atom": 93}], "imaginary_modes_counted_as_real_per_cm": ["10i"]}, {"point": "saddle 6", "what": "Between the two ends of its descents, H21 moves from O10 to N5.", "unstable_mode_per_cm": "907i", "that_mode_mostly_changes": ["O10–H21", "N5–H21"], "free_energy_at_25_C_kJ_per_mol": {"ωB97M-V": 12.1, "PBE0-D3(BJ)": 9.3, "r²SCAN-D4": -3.5, "LC-ωPBE-D3(BJ)": 4.2, "ωB97M-V in C-PCM": 21.1}, "energy_without_thermal_terms_by_ωB97M-V_kJ_per_mol": -62.5, "note": "By ωB97M-V, with the thermal terms, it lies under a neighbouring minimum, and so is no barrier from that side.", "centre": "Si2", "centre's_charge": 1.79, "centre's_neighbours": [{"atoms": "Si2–N5", "group": "NH₂(Si), which leaves", "length_ang": 1.908, "bond_order": 0.51, "charge": -1.04, "hydrogen_bonds_accepted": 0}, {"atoms": "Si2–N1", "group": "NH₃", "length_ang": 1.952, "bond_order": 0.46, "charge": -0.77, "hydrogen_bonds_accepted": 0, "angle_from_the_leaving_atom": 87}, {"atoms": "Si2–N3", "group": "NH₃", "length_ang": 1.962, "bond_order": 0.45, "charge": -0.77, "hydrogen_bonds_accepted": 0, "angle_from_the_leaving_atom": 90}, {"atoms": "Si2–F4", "group": "F", "length_ang": 1.719, "bond_order": 0.49, "charge": -0.65, "hydrogen_bonds_accepted": 0, "angle_from_the_leaving_atom": 173}, {"atoms": "Si2–O7", "group": "O(N)", "length_ang": 1.76, "bond_order": 0.58, "charge": -0.68, "hydrogen_bonds_accepted": 0, "angle_from_the_leaving_atom": 94}, {"atoms": "Si2–O9", "group": "OH", "length_ang": 1.732, "bond_order": 0.6, "charge": -0.93, "hydrogen_bonds_accepted": 0, "angle_from_the_leaving_atom": 92}], "other_changing_bonds": [{"atoms": "N5–H21", "length_ang": 1.233, "bond_order": 0.49}, {"atoms": "O10–H21", "length_ang": 1.292, "bond_order": 0.36}]}, {"point": "intermediate 6", "what": "an adduct", "molecules": "Si₂H₁₄N₄O₂F⁺ + OH⁻ + H₂O", "free_energy_at_25_C_kJ_per_mol": {"ωB97M-V": 15.0, "PBE0-D3(BJ)": 15.9, "r²SCAN-D4": 3.1, "LC-ωPBE-D3(BJ)": 9.6, "ωB97M-V in C-PCM": 31.5}, "energy_without_thermal_terms_by_ωB97M-V_kJ_per_mol": -72.1, "centre": "Si2", "centre's_charge": 1.81, "centre's_neighbours": [{"atoms": "Si2–N5", "group": "NH₂(Si), which leaves", "length_ang": 2.009, "bond_order": 0.42, "charge": -0.92, "hydrogen_bonds_accepted": 0}, {"atoms": "Si2–N1", "group": "NH₃", "length_ang": 1.933, "bond_order": 0.48, "charge": -0.77, "hydrogen_bonds_accepted": 0, "angle_from_the_leaving_atom": 175}, {"atoms": "Si2–N3", "group": "NH₃", "length_ang": 1.924, "bond_order": 0.49, "charge": -0.79, "hydrogen_bonds_accepted": 0, "angle_from_the_leaving_atom": 88}, {"atoms": "Si2–F4", "group": "F", "length_ang": 1.704, "bond_order": 0.49, "charge": -0.63, "hydrogen_bonds_accepted": 0, "angle_from_the_leaving_atom": 88}, {"atoms": "Si2–O7", "group": "O(N)", "length_ang": 1.755, "bond_order": 0.58, "charge": -0.68, "hydrogen_bonds_accepted": 0, "angle_from_the_leaving_atom": 89}, {"atoms": "Si2–O9", "group": "OH", "length_ang": 1.712, "bond_order": 0.63, "charge": -0.94, "hydrogen_bonds_accepted": 1, "angle_from_the_leaving_atom": 91}]}, {"point": "saddle 7", "what": "Between the two ends of its descents, H24 moves from N3 to O10.", "unstable_mode_per_cm": "1002i", "that_mode_mostly_changes": ["O10–H24", "N3–H24"], "free_energy_at_25_C_kJ_per_mol": {"ωB97M-V": 14.3, "PBE0-D3(BJ)": 12.6, "r²SCAN-D4": -2.6, "LC-ωPBE-D3(BJ)": 8.1, "ωB97M-V in C-PCM": 27.7}, "energy_without_thermal_terms_by_ωB97M-V_kJ_per_mol": -64.2, "note": "By ωB97M-V, with the thermal terms, it lies under a neighbouring minimum, and so is no barrier from that side.", "centre": "Si2", "centre's_charge": 1.8, "centre's_neighbours": [{"atoms": "Si2–N5", "group": "NH₂(Si), which leaves", "length_ang": 2.019, "bond_order": 0.41, "charge": -0.92, "hydrogen_bonds_accepted": 0}, {"atoms": "Si2–N1", "group": "NH₃", "length_ang": 1.958, "bond_order": 0.45, "charge": -0.76, "hydrogen_bonds_accepted": 0, "angle_from_the_leaving_atom": 175}, {"atoms": "Si2–N3", "group": "NH₃", "length_ang": 1.864, "bond_order": 0.56, "charge": -0.87, "hydrogen_bonds_accepted": 0, "angle_from_the_leaving_atom": 90}, {"atoms": "Si2–F4", "group": "F", "length_ang": 1.712, "bond_order": 0.48, "charge": -0.63, "hydrogen_bonds_accepted": 0, "angle_from_the_leaving_atom": 88}, {"atoms": "Si2–O7", "group": "O(N)", "length_ang": 1.772, "bond_order": 0.56, "charge": -0.68, "hydrogen_bonds_accepted": 0, "angle_from_the_leaving_atom": 88}, {"atoms": "Si2–O9", "group": "OH", "length_ang": 1.718, "bond_order": 0.62, "charge": -0.94, "hydrogen_bonds_accepted": 1, "angle_from_the_leaving_atom": 91}], "other_changing_bonds": [{"atoms": "N3–H24", "length_ang": 1.27, "bond_order": 0.46}, {"atoms": "O10–H24", "length_ang": 1.246, "bond_order": 0.41}]}, {"point": "intermediate 7", "what": "an adduct", "molecules": "Si₂H₁₃N₄O₂F + 2 H₂O", "free_energy_at_25_C_kJ_per_mol": {"ωB97M-V": 4.6, "PBE0-D3(BJ)": 8.8, "r²SCAN-D4": -3.8, "LC-ωPBE-D3(BJ)": 2.7, "ωB97M-V in C-PCM": 18.3}, "energy_without_thermal_terms_by_ωB97M-V_kJ_per_mol": -80.8, "centre": "Si2", "centre's_charge": 1.79, "centre's_neighbours": [{"atoms": "Si2–N5", "group": "NH₂(Si), which leaves", "length_ang": 2.039, "bond_order": 0.39, "charge": -0.92, "hydrogen_bonds_accepted": 0}, {"atoms": "Si2–N1", "group": "NH₃", "length_ang": 1.973, "bond_order": 0.43, "charge": -0.75, "hydrogen_bonds_accepted": 0, "angle_from_the_leaving_atom": 174}, {"atoms": "Si2–N3", "group": "NH₂", "length_ang": 1.812, "bond_order": 0.64, "charge": -0.99, "hydrogen_bonds_accepted": 1, "angle_from_the_leaving_atom": 92}, {"atoms": "Si2–F4", "group": "F", "length_ang": 1.719, "bond_order": 0.47, "charge": -0.64, "hydrogen_bonds_accepted": 0, "angle_from_the_leaving_atom": 88}, {"atoms": "Si2–O7", "group": "O(N)", "length_ang": 1.792, "bond_order": 0.55, "charge": -0.68, "hydrogen_bonds_accepted": 0, "angle_from_the_leaving_atom": 87}, {"atoms": "Si2–O9", "group": "OH", "length_ang": 1.725, "bond_order": 0.61, "charge": -0.93, "hydrogen_bonds_accepted": 1, "angle_from_the_leaving_atom": 91}]}, {"point": "saddle 8", "what": "Between the two ends of its descents, Si2–N5 breaks.", "unstable_mode_per_cm": "86i", "that_mode_mostly_changes": ["Si2–N5"], "free_energy_at_25_C_kJ_per_mol": {"ωB97M-V": 6.5, "PBE0-D3(BJ)": 13.7, "r²SCAN-D4": 1.7, "LC-ωPBE-D3(BJ)": 8.6, "ωB97M-V in C-PCM": 19.1}, "energy_without_thermal_terms_by_ωB97M-V_kJ_per_mol": -62.1, "centre": "Si2", "centre's_charge": 1.83, "centre's_neighbours": [{"atoms": "Si2–N5", "group": "NH₂(Si), which leaves", "length_ang": 2.653, "bond_order": 0.14, "charge": -0.99, "hydrogen_bonds_accepted": 0}, {"atoms": "Si2–N1", "group": "NH₂", "length_ang": 1.771, "bond_order": 0.69, "charge": -1.01, "hydrogen_bonds_accepted": 1, "angle_from_the_leaving_atom": 171}, {"atoms": "Si2–N3", "group": "NH₃", "length_ang": 1.95, "bond_order": 0.45, "charge": -0.75, "hydrogen_bonds_accepted": 0, "angle_from_the_leaving_atom": 77}, {"atoms": "Si2–F4", "group": "F", "length_ang": 1.677, "bond_order": 0.53, "charge": -0.63, "hydrogen_bonds_accepted": 0, "angle_from_the_leaving_atom": 77}, {"atoms": "Si2–O7", "group": "O(N)", "length_ang": 1.748, "bond_order": 0.6, "charge": -0.65, "hydrogen_bonds_accepted": 0, "angle_from_the_leaving_atom": 82}, {"atoms": "Si2–O9", "group": "OH", "length_ang": 1.706, "bond_order": 0.65, "charge": -0.92, "hydrogen_bonds_accepted": 1, "angle_from_the_leaving_atom": 84}]}, {"point": "the products' complex", "molecules": "SiH₈N₃O₂F + SiH₅N + 2 H₂O", "free_energy_at_25_C_kJ_per_mol": {"ωB97M-V": -27.2, "PBE0-D3(BJ)": -23.9, "r²SCAN-D4": -37.2, "LC-ωPBE-D3(BJ)": -24.5, "ωB97M-V in C-PCM": -20.0}, "energy_without_thermal_terms_by_ωB97M-V_kJ_per_mol": -101.1, "centre": "Si2", "centre's_charge": 1.84, "centre's_neighbours": [{"atoms": "Si2–N5", "group": "NH₂(Si), which leaves", "length_ang": 3.885, "bond_order": 0, "charge": -1.02, "hydrogen_bonds_accepted": 1}, {"atoms": "Si2–N1", "group": "NH₂", "length_ang": 1.71, "bond_order": 0.82, "charge": -1.04, "hydrogen_bonds_accepted": 0}, {"atoms": "Si2–N3", "group": "NH₃", "length_ang": 2.002, "bond_order": 0.4, "charge": -0.77, "hydrogen_bonds_accepted": 0}, {"atoms": "Si2–F4", "group": "F", "length_ang": 1.66, "bond_order": 0.56, "charge": -0.61, "hydrogen_bonds_accepted": 0}, {"atoms": "Si2–O7", "group": "O(N)", "length_ang": 1.751, "bond_order": 0.57, "charge": -0.65, "hydrogen_bonds_accepted": 1}, {"atoms": "Si2–O9", "group": "OH", "length_ang": 1.659, "bond_order": 0.73, "charge": -0.94, "hydrogen_bonds_accepted": 0}]}], "another_path": {"mechanism": "associative: the centre takes a new group, and the bond breaks afterwards", "points": ["the reactants' complex", "saddle 1", "intermediate 1", "saddle 2", "intermediate 2", "saddle 3", "intermediate 3", "saddle 4", "intermediate 4", "saddle 5", "intermediate 5", "saddle 6", "intermediate 6", {"point": "saddle 9", "what": "Between the two ends of its descents, H20 moves from O9 to O11.", "unstable_mode_per_cm": "872i", "that_mode_mostly_changes": ["O11–H20", "O9–H20"], "free_energy_at_25_C_kJ_per_mol": {"ωB97M-V": 20.5, "PBE0-D3(BJ)": 21.3, "r²SCAN-D4": 4.8, "LC-ωPBE-D3(BJ)": 13.8, "ωB97M-V in C-PCM": 38.9}, "energy_without_thermal_terms_by_ωB97M-V_kJ_per_mol": -52.2, "centre": "Si2", "centre's_charge": 1.79, "centre's_neighbours": [{"atoms": "Si2–N5", "group": "NH₂(Si), which leaves", "length_ang": 1.96, "bond_order": 0.45, "charge": -0.94, "hydrogen_bonds_accepted": 0}, {"atoms": "Si2–N1", "group": "NH₃", "length_ang": 2.018, "bond_order": 0.42, "charge": -0.75, "hydrogen_bonds_accepted": 0, "angle_from_the_leaving_atom": 86}, {"atoms": "Si2–N3", "group": "NH₃", "length_ang": 1.938, "bond_order": 0.47, "charge": -0.75, "hydrogen_bonds_accepted": 0, "angle_from_the_leaving_atom": 176}, {"atoms": "Si2–F4", "group": "F", "length_ang": 1.708, "bond_order": 0.5, "charge": -0.65, "hydrogen_bonds_accepted": 0, "angle_from_the_leaving_atom": 90}, {"atoms": "Si2–O7", "group": "O(N)", "length_ang": 1.766, "bond_order": 0.53, "charge": -0.67, "hydrogen_bonds_accepted": 0, "angle_from_the_leaving_atom": 88}, {"atoms": "Si2–O9", "group": "OH", "length_ang": 1.67, "bond_order": 0.72, "charge": -1.01, "hydrogen_bonds_accepted": 1, "angle_from_the_leaving_atom": 92}], "other_changing_bonds": [{"atoms": "O9–H20", "length_ang": 1.19, "bond_order": 0.45}, {"atoms": "O11–H20", "length_ang": 1.236, "bond_order": 0.41}]}, {"point": "intermediate 8", "what": "an adduct", "molecules": "Si₂H₁₃N₄O₂F + 2 H₂O", "free_energy_at_25_C_kJ_per_mol": {"ωB97M-V": 15.1, "PBE0-D3(BJ)": 18.5, "r²SCAN-D4": 3.4, "LC-ωPBE-D3(BJ)": 10.9, "ωB97M-V in C-PCM": 30.4}, "energy_without_thermal_terms_by_ωB97M-V_kJ_per_mol": -63.3, "centre": "Si2", "centre's_charge": 1.78, "centre's_neighbours": [{"atoms": "Si2–N5", "group": "NH₂(Si), which leaves", "length_ang": 1.98, "bond_order": 0.43, "charge": -0.92, "hydrogen_bonds_accepted": 0}, {"atoms": "Si2–N1", "group": "NH₃", "length_ang": 1.971, "bond_order": 0.44, "charge": -0.75, "hydrogen_bonds_accepted": 0, "angle_from_the_leaving_atom": 170}, {"atoms": "Si2–N3", "group": "NH₃", "length_ang": 2.009, "bond_order": 0.42, "charge": -0.75, "hydrogen_bonds_accepted": 0, "angle_from_the_leaving_atom": 88}, {"atoms": "Si2–F4", "group": "F", "length_ang": 1.726, "bond_order": 0.48, "charge": -0.66, "hydrogen_bonds_accepted": 0, "angle_from_the_leaving_atom": 85}, {"atoms": "Si2–O7", "group": "O(N)", "length_ang": 1.766, "bond_order": 0.55, "charge": -0.66, "hydrogen_bonds_accepted": 0, "angle_from_the_leaving_atom": 90}, {"atoms": "Si2–O9", "group": "O", "length_ang": 1.643, "bond_order": 0.78, "charge": -1.09, "hydrogen_bonds_accepted": 2, "angle_from_the_leaving_atom": 94}]}, {"point": "saddle 10", "what": "Between the two ends of its descents, Si2–N5 breaks.", "unstable_mode_per_cm": "101i", "that_mode_mostly_changes": ["Si2–N5"], "free_energy_at_25_C_kJ_per_mol": {"ωB97M-V": 21.8, "PBE0-D3(BJ)": 26.4, "r²SCAN-D4": 11.9, "LC-ωPBE-D3(BJ)": 20.6, "ωB97M-V in C-PCM": 38.1}, "energy_without_thermal_terms_by_ωB97M-V_kJ_per_mol": -53.8, "centre": "Si2", "centre's_charge": 1.81, "centre's_neighbours": [{"atoms": "Si2–N5", "group": "NH₂(Si), which leaves", "length_ang": 2.445, "bond_order": 0.21, "charge": -0.97, "hydrogen_bonds_accepted": 0}, {"atoms": "Si2–N1", "group": "NH₃", "length_ang": 1.937, "bond_order": 0.47, "charge": -0.75, "hydrogen_bonds_accepted": 0, "angle_from_the_leaving_atom": 80}, {"atoms": "Si2–N3", "group": "NH₃", "length_ang": 1.926, "bond_order": 0.47, "charge": -0.76, "hydrogen_bonds_accepted": 0, "angle_from_the_leaving_atom": 83}, {"atoms": "Si2–F4", "group": "F", "length_ang": 1.695, "bond_order": 0.51, "charge": -0.64, "hydrogen_bonds_accepted": 0, "angle_from_the_leaving_atom": 77}, {"atoms": "Si2–O7", "group": "O(N)", "length_ang": 1.75, "bond_order": 0.56, "charge": -0.66, "hydrogen_bonds_accepted": 0, "angle_from_the_leaving_atom": 79}, {"atoms": "Si2–O9", "group": "O", "length_ang": 1.62, "bond_order": 0.86, "charge": -1.1, "hydrogen_bonds_accepted": 2, "angle_from_the_leaving_atom": 178}], "other_imaginary_modes_counted_as_real_per_cm": ["15i"]}, "the products' complex"]}, "other_minima": [{"point": "intermediate 9", "what": "an adduct", "molecules": "Si₂H₁₀N₃OF + H₃NO + 2 H₂O", "free_energy_at_25_C_kJ_per_mol": {"ωB97M-V": -10.9, "PBE0-D3(BJ)": -14.3, "r²SCAN-D4": -22.5, "LC-ωPBE-D3(BJ)": -16.2, "ωB97M-V in C-PCM": 1.2}, "energy_without_thermal_terms_by_ωB97M-V_kJ_per_mol": -79.3, "centre": "Si2", "centre's_charge": 1.81, "centre's_neighbours": [{"atoms": "Si2–N5", "group": "NH(Si), which leaves", "length_ang": 1.732, "bond_order": 0.77, "charge": -1.19, "hydrogen_bonds_accepted": 0}, {"atoms": "Si2–N1", "group": "NH₃", "length_ang": 1.993, "bond_order": 0.42, "charge": -0.76, "hydrogen_bonds_accepted": 0, "angle_from_the_leaving_atom": 90}, {"atoms": "Si2–N3", "group": "NH₃", "length_ang": 1.968, "bond_order": 0.44, "charge": -0.77, "hydrogen_bonds_accepted": 0, "angle_from_the_leaving_atom": 93}, {"atoms": "Si2–F4", "group": "F", "length_ang": 1.658, "bond_order": 0.56, "charge": -0.61, "hydrogen_bonds_accepted": 0, "angle_from_the_leaving_atom": 117}, {"atoms": "Si2–O9", "group": "O", "length_ang": 1.604, "bond_order": 0.89, "charge": -1.04, "hydrogen_bonds_accepted": 3, "angle_from_the_leaving_atom": 125}], "imaginary_modes_counted_as_real_per_cm": ["43i"]}], "net_reaction": {"about": "That bond's reaction with the neutral reagent, between separate molecules in the continuum with no explicit water, each at 1 mol/L but for water, which is pure. Against eight measured equilibria, ωB97M-V's net reactions are 28 kJ/mol (109%) too favourable for the four in which HF replaces a borate's OH, and 6 (47%) off on average for the rest.", "smiles": "NO + N[Si](N)(F)N[SiH3] >> NO[Si](N)(N)F + N[SiH3]", "free_energy_at_25_C_kJ_per_mol": {"ωB97M-V": -25.5, "PBE0-D3(BJ)": -20.6, "r²SCAN-D4": -27.9, "LC-ωPBE-D3(BJ)": -20.2, "CCSD(T)": -24.9, "ωB97M-V in C-PCM": -26.7}, "energy_without_thermal_terms_by_ωB97M-V_kJ_per_mol": -21.8}, "other_saddles_or_held_points": {"about": "These are the structures' own B3LYP-D4 energies, with no thermal terms, above the reactants' complex. None is on the paths above.", "list": [{"between": ["intermediate 9", "intermediate 3"], "is_a_saddle": true, "energy_kJ_per_mol": 2.6, "changing_bonds_ang": ["N–H 1.33", "O–H 1.19", "N–H 1.16", "O–H 1.39"]}, {"between": ["intermediate 7", "an adduct"], "is_a_saddle": true, "energy_kJ_per_mol": 11.6, "changing_bonds_ang": ["N–H 1.35", "N–H 1.24"]}, {"between": ["intermediate 9", "intermediate 5"], "is_a_saddle": true, "energy_kJ_per_mol": 13.3, "changing_bonds_ang": ["Si–O 2.88"]}, {"between": ["intermediate 8", "intermediate 5"], "is_a_saddle": true, "energy_kJ_per_mol": 17.9, "changing_bonds_ang": ["O–H 1.23", "O–H 1.86", "O–H 1.20"]}, {"between": ["intermediate 5", "intermediate 3"], "is_a_saddle": true, "energy_kJ_per_mol": 24.0, "changing_bonds_ang": ["Si–O 2.46", "N–H 1.10"]}, {"between": ["the products' complex", "intermediate 6"], "is_a_saddle": true, "energy_kJ_per_mol": 25.2, "changing_bonds_ang": ["N–H 1.11", "Si–N 2.95", "O–H 1.51"]}]}, "starts_in_the_search": 10329, "series": ["Si–NHSiH₃, with NH₂ or F on the centre, in which what changes is the number of F groups on the centre", "Si(NH₂)₂F–NHSiH₃ with each etchant"], "structures_ang": {"the separate cluster": ["N 1.978 -0.869 -0.623", "Si 0.960 0.347 0.002", "N 0.680 -0.005 1.632", "F 1.819 1.703 -0.305", "N -0.572 0.676 -0.695", "Si -2.114 -0.007 -0.296", "H 1.685 -1.843 -0.571", "H 2.507 -0.700 -1.476", "H 1.382 -0.459 2.212", "H -0.009 0.494 2.191", "H -0.570 1.290 -1.511", "H -3.070 0.368 -1.366", "H -2.635 0.493 1.004", "H -2.042 -1.488 -0.196"], "the reactants' complex": ["N 1.587 0.140 -0.248", "Si 1.135 1.756 0.133", "N -0.086 2.197 -0.972", "F 2.475 2.682 0.027", "N 0.610 2.008 1.736", "Si -0.863 1.579 2.550", "O 0.297 -1.931 1.089", "N -1.119 -1.823 0.924", "O 0.179 -1.203 -2.832", "O 1.025 -3.395 -1.297", "O -1.777 -0.170 -1.225", "H 0.685 -1.131 0.631", "H 2.525 -0.150 0.037", "H 0.109 2.126 -1.972", "H -0.620 3.045 -0.784", "H 1.317 2.426 2.345", "H -1.934 1.434 1.539", "H -1.213 2.649 3.517", "H -0.755 0.302 3.304", "H -1.432 -2.761 0.657", "H -1.504 -1.655 1.859", "H 1.431 -0.163 -1.213", "H -0.164 -1.386 -3.719", "H -0.592 -0.842 -2.319", "H 0.852 -3.039 -0.403", "H 0.738 -2.664 -1.889", "H -1.583 -0.717 -0.414", "H -1.321 0.686 -1.063"], "saddle 1": ["N -0.895 -0.780 -1.893", "Si -0.535 0.725 -1.128", "N -1.867 1.563 -0.410", "F -0.079 1.629 -2.418", "N 0.881 0.786 -0.174", "Si 2.512 1.119 -0.654", "O -1.482 2.230 2.264", "N -1.247 0.983 2.920", "O 1.342 -2.469 -1.789", "O -1.274 -1.003 0.949", "O 1.082 -2.551 0.955", "H -1.486 -1.414 -1.357", "H -1.260 -0.704 -2.844", "H -2.039 2.495 -0.793", "H -2.753 1.056 -0.394", "H 0.768 0.528 0.804", "H 2.871 0.367 -1.885", "H 2.748 2.560 -0.937", "H 3.404 0.704 0.455", "H -1.604 1.988 1.302", "H -1.958 0.910 3.655", "H -0.350 1.082 3.405", "H 1.244 -2.576 -0.021", "H 0.586 -1.828 -1.911", "H -1.252 -0.371 1.716", "H 2.130 -1.985 -2.079", "H -0.475 -1.566 1.042", "H 0.989 -3.479 1.218"], "intermediate 1": ["N -0.806 -0.927 -1.865", "Si -0.521 0.445 -0.818", "N -1.815 1.519 -0.306", "F -0.052 1.454 -2.126", "N 1.039 0.633 -0.082", "Si 2.372 1.521 -0.716", "O -1.251 2.261 2.274", "N -1.093 0.938 2.782", "O 1.386 -2.617 -1.615", "O -1.074 -0.688 0.665", "O 0.536 -2.790 0.975", "H -1.524 -1.592 -1.579", "H -0.935 -0.704 -2.851", "H -2.008 2.287 -0.948", "H -2.701 1.068 -0.073", "H 1.217 0.153 0.797", "H 2.847 1.027 -2.036", "H 2.105 2.977 -0.866", "H 3.496 1.370 0.248", "H -1.440 2.115 1.295", "H -1.824 0.804 3.489", "H -0.201 0.927 3.286", "H 0.924 -2.833 0.063", "H 0.642 -1.965 -1.782", "H -1.094 -0.154 1.542", "H 2.198 -2.092 -1.674", "H -0.508 -1.500 0.819", "H 0.082 -3.637 1.103"], "saddle 2": ["N -0.747 -0.777 -1.891", "Si -0.435 0.512 -0.740", "N -1.673 1.697 -0.279", "F 0.138 1.549 -2.024", "N 1.134 0.635 0.009", "Si 2.505 1.477 -0.598", "O -1.227 2.192 2.309", "N -1.174 0.841 2.718", "O 1.378 -2.533 -1.599", "O -1.068 -0.543 0.635", "O 0.451 -2.818 0.960", "H -1.513 -1.412 -1.670", "H -0.816 -0.496 -2.868", "H -1.752 2.496 -0.907", "H -2.609 1.306 -0.153", "H 1.281 0.130 0.880", "H 2.312 2.948 -0.715", "H 3.617 1.258 0.370", "H 2.979 0.994 -1.924", "H -1.382 2.135 1.295", "H -1.991 0.644 3.308", "H -0.336 0.721 3.298", "H -0.076 -3.628 1.038", "H 1.234 -3.284 -2.194", "H -1.124 0.078 1.708", "H 0.627 -1.893 -1.793", "H -0.564 -1.382 0.780", "H 0.835 -2.846 0.047"], "intermediate 2": ["N 0.527 -0.748 -2.412", "Si 0.148 0.173 -0.968", "N 1.481 0.804 0.043", "F 0.239 1.655 -1.896", "N -1.496 0.598 -0.461", "Si -2.731 -0.591 -0.174", "O 0.450 2.231 1.959", "N -0.743 1.532 2.184", "O 3.311 -1.197 -2.398", "O 0.010 -1.298 0.037", "O -0.005 -1.098 2.713", "H 0.172 -1.702 -2.470", "H 0.387 -0.280 -3.306", "H 2.112 1.440 -0.446", "H 2.041 0.089 0.509", "H -1.848 1.441 -0.916", "H -4.040 0.101 -0.339", "H -2.710 -1.737 -1.119", "H -2.688 -1.127 1.209", "H 0.924 1.676 1.182", "H -1.351 2.103 2.783", "H -0.541 0.601 2.631", "H 3.672 -0.570 -1.753", "H 2.328 -1.022 -2.392", "H -1.216 1.328 1.261", "H 0.618 -2.011 -0.199", "H 0.913 -1.160 3.015", "H 0.035 -1.230 1.723"], "saddle 3": ["N 0.633 -0.857 -2.377", "Si 0.182 0.124 -0.999", "N 1.511 0.819 0.017", "F 0.303 1.561 -1.985", "N -1.461 0.573 -0.543", "Si -2.703 -0.580 -0.162", "O 0.531 2.316 1.793", "N -0.689 1.700 2.091", "O 3.439 -1.200 -2.278", "O 0.040 -1.285 0.079", "O 0.053 -0.912 2.746", "H 0.310 -1.823 -2.399", "H 0.523 -0.438 -3.298", "H 2.154 1.410 -0.513", "H 2.065 0.116 0.509", "H -1.808 1.396 -1.036", "H -4.006 0.110 -0.367", "H -2.698 -1.790 -1.024", "H -2.656 -1.022 1.254", "H 1.013 1.631 0.973", "H -1.199 1.470 1.203", "H -1.259 2.329 2.671", "H 3.727 -0.770 -1.459", "H 2.451 -1.067 -2.293", "H -0.529 0.788 2.585", "H 0.666 -2.002 -0.097", "H -0.627 -1.479 3.139", "H 0.033 -1.118 1.770"], "intermediate 3": ["N -1.517 1.423 -0.402", "Si 0.338 0.773 -0.294", "N 0.028 0.186 1.331", "F 1.962 0.138 -0.238", "N 0.956 2.357 -0.625", "Si 2.617 2.822 -0.727", "O -1.360 -2.160 1.238", "N -0.606 -3.135 0.516", "O -0.082 -0.255 -1.554", "O -3.325 -0.910 -0.210", "O 2.155 -2.604 0.305", "H -2.203 0.654 -0.295", "H -1.745 2.133 0.301", "H -0.642 0.704 1.899", "H 0.862 0.020 1.894", "H 0.294 3.118 -0.760", "H 3.378 2.574 0.525", "H 2.640 4.286 -0.989", "H 3.354 2.155 -1.833", "H -0.778 -1.334 1.275", "H -0.753 -4.014 1.019", "H -1.073 -3.248 -0.390", "H 1.180 -2.787 0.378", "H 0.636 -0.835 -1.844", "H -4.116 -0.820 0.343", "H -2.692 -1.440 0.333", "H -1.707 1.849 -1.315", "H 2.198 -1.649 0.117"], "saddle 4": ["N -2.792 0.097 -1.534", "Si -1.200 -0.305 -0.383", "N 0.266 -0.450 0.751", "F -1.678 1.054 0.452", "N -1.925 -1.816 0.042", "Si -1.464 -3.012 1.208", "O 2.005 1.247 0.146", "N 2.191 0.879 -1.224", "O -0.302 -0.075 -1.752", "O 0.214 3.299 0.305", "O 4.283 1.117 1.550", "H -2.895 -0.565 -2.309", "H -2.697 1.024 -1.958", "H 1.161 0.458 0.506", "H 0.789 -1.323 0.648", "H -2.785 -2.067 -0.445", "H -2.479 -4.093 1.153", "H -0.126 -3.596 0.926", "H -1.415 -2.469 2.591", "H 3.436 1.198 1.030", "H -0.594 2.769 0.398", "H 3.063 0.342 -1.279", "H 2.365 1.748 -1.740", "H 0.034 -0.364 1.745", "H 0.666 0.178 -1.635", "H 0.923 2.610 0.231", "H -3.678 0.098 -1.020", "H 4.631 2.019 1.597"], "intermediate 4": ["N -2.615 0.448 -1.746", "Si -1.221 -0.157 -0.490", "N 0.114 -0.540 0.851", "F -1.674 1.134 0.443", "N -2.049 -1.650 -0.257", "Si -1.843 -2.990 0.827", "O 2.144 1.186 0.454", "N 2.325 0.791 -0.907", "O -0.113 0.127 -1.658", "O 0.476 3.225 0.548", "O 4.454 1.395 1.633", "H -2.662 -0.130 -2.592", "H -2.415 1.402 -2.062", "H 0.899 0.190 0.815", "H 0.592 -1.436 0.715", "H -2.858 -1.794 -0.863", "H -2.908 -3.973 0.523", "H -0.513 -3.636 0.664", "H -1.947 -2.574 2.251", "H 3.548 1.296 1.183", "H -0.391 2.791 0.564", "H 3.072 0.087 -0.934", "H 2.694 1.598 -1.424", "H -0.245 -0.535 1.810", "H 0.873 0.326 -1.418", "H 1.126 2.457 0.499", "H -3.557 0.465 -1.342", "H 4.695 0.500 1.912"], "saddle 5": ["N -1.547 0.462 -1.308", "Si -0.687 -0.413 0.205", "N 0.359 -0.755 1.817", "F -1.330 0.841 1.089", "N -1.773 -1.747 0.349", "Si -1.618 -3.304 -0.370", "O 1.323 1.794 -0.085", "N 2.266 0.997 -0.801", "O 0.552 -0.920 -0.754", "O 1.904 1.690 2.402", "O -0.125 2.971 -1.839", "H -1.509 -0.136 -2.138", "H -1.105 1.365 -1.563", "H 1.013 0.012 2.055", "H 0.913 -1.610 1.717", "H -2.610 -1.600 0.913", "H -2.796 -4.113 0.030", "H -1.570 -3.246 -1.857", "H -0.386 -4.015 0.067", "H 0.470 2.565 -1.110", "H 1.711 1.792 1.401", "H 3.130 0.950 -0.248", "H 2.520 1.496 -1.661", "H -0.244 -0.883 2.634", "H 1.350 -0.268 -0.870", "H 2.869 1.672 2.481", "H -2.535 0.660 -1.126", "H -0.544 3.743 -1.431"], "intermediate 5": ["N -0.299 0.568 -1.841", "Si -0.001 0.006 0.035", "N 0.284 -0.380 1.958", "F -1.303 1.032 0.486", "N -1.136 -1.364 -0.137", "Si -2.827 -1.353 0.090", "O 1.001 1.500 0.257", "N 2.414 1.390 0.090", "O 1.370 -0.949 -0.406", "O 0.464 3.176 2.280", "O 1.250 -2.176 -2.799", "H -1.266 0.864 -1.996", "H -0.115 -0.206 -2.485", "H -0.503 -0.053 2.524", "H 1.126 0.056 2.346", "H -0.724 -2.259 -0.390", "H -3.350 -2.722 -0.181", "H -3.262 -0.990 1.471", "H -3.556 -0.421 -0.819", "H 1.314 -1.769 -1.894", "H 0.606 2.547 1.523", "H 2.833 1.668 0.983", "H 2.676 2.116 -0.583", "H 0.364 -1.387 2.116", "H 2.161 -0.362 -0.357", "H -0.457 3.034 2.545", "H 0.300 1.348 -2.123", "H 0.634 -2.916 -2.693"], "saddle 6": ["N 0.115 1.726 -0.605", "Si 0.111 -0.136 -1.191", "N -1.814 -0.181 -0.818", "F -0.333 0.449 -2.745", "N 0.459 -0.610 0.625", "Si 0.895 -2.295 0.938", "O 1.816 -0.036 -1.616", "N 2.703 0.652 -0.734", "O -0.020 -1.795 -1.671", "O -1.575 -0.092 2.022", "O -1.652 2.494 1.666", "H -0.083 2.350 -1.391", "H 1.072 1.933 -0.288", "H -2.296 0.653 -1.163", "H -2.231 -0.977 -1.307", "H 1.202 -0.003 0.988", "H 1.995 -2.789 0.081", "H -0.299 -3.158 0.834", "H 1.373 -2.345 2.347", "H -1.683 1.511 1.893", "H -0.500 -0.364 1.360", "H 3.291 1.230 -1.342", "H 3.334 -0.061 -0.352", "H -2.048 -0.276 0.183", "H 0.755 -2.099 -2.161", "H -1.511 -0.490 2.902", "H -0.527 1.991 0.163", "H -2.550 2.718 1.382"], "intermediate 6": ["N -1.356 1.356 -0.421", "Si -0.296 -0.229 -0.106", "N 0.588 0.633 1.370", "F -1.490 -0.740 0.997", "N 0.718 -1.901 0.351", "Si -0.052 -3.090 1.468", "O -1.168 -1.116 -1.344", "N -0.637 -1.073 -2.671", "O 0.976 0.304 -1.120", "O -0.026 3.260 1.065", "O 1.764 2.991 -0.883", "H -1.310 1.632 -1.405", "H -2.343 1.190 -0.208", "H 1.606 0.539 1.320", "H 0.297 0.262 2.279", "H 0.899 -2.357 -0.552", "H -0.196 -2.450 2.789", "H -1.333 -3.524 0.885", "H 0.871 -4.245 1.570", "H 1.146 3.214 -0.126", "H 1.656 -1.660 0.692", "H -1.386 -0.698 -3.260", "H -0.520 -2.049 -2.957", "H 0.392 1.683 1.386", "H 0.768 -0.023 -2.025", "H -0.081 3.857 1.823", "H -1.044 2.186 0.141", "H 1.555 2.048 -1.058"], "saddle 7": ["N -1.399 1.354 -0.485", "Si -0.285 -0.208 -0.096", "N 0.532 0.659 1.338", "F -1.521 -0.737 0.963", "N 0.722 -1.900 0.351", "Si -0.042 -3.054 1.500", "O -1.147 -1.111 -1.353", "N -0.600 -1.084 -2.673", "O 0.979 0.321 -1.133", "O 0.083 3.129 1.260", "O 1.648 3.017 -0.980", "H -1.292 1.650 -1.458", "H -2.390 1.142 -0.345", "H 1.550 0.570 1.306", "H 0.236 0.287 2.242", "H 0.891 -2.373 -0.545", "H -0.196 -2.379 2.802", "H -1.318 -3.519 0.929", "H 0.885 -4.203 1.647", "H 1.142 3.210 -0.150", "H 1.661 -1.647 0.681", "H -1.342 -0.718 -3.278", "H -0.476 -2.063 -2.947", "H 0.320 1.911 1.366", "H 0.771 -0.028 -2.031", "H 0.296 3.544 2.108", "H -1.172 2.172 0.101", "H 1.464 2.059 -1.120"], "intermediate 7": ["N -1.461 1.326 -0.447", "Si -0.300 -0.224 -0.066", "N 0.460 0.623 1.343", "F -1.570 -0.802 0.938", "N 0.713 -1.947 0.336", "Si -0.038 -3.093 1.493", "O -1.144 -1.130 -1.362", "N -0.565 -1.115 -2.667", "O 0.955 0.316 -1.118", "O 0.268 3.331 1.387", "O 1.517 3.000 -1.144", "H -0.953 2.087 -0.905", "H -2.234 1.064 -1.063", "H 1.479 0.568 1.335", "H 0.154 0.266 2.249", "H 0.871 -2.416 -0.563", "H -0.208 -2.411 2.789", "H -1.307 -3.582 0.923", "H 0.894 -4.235 1.663", "H 1.133 3.259 -0.279", "H 1.650 -1.682 0.659", "H -1.283 -0.739 -3.293", "H -0.446 -2.095 -2.938", "H 0.314 2.313 1.422", "H 0.760 -0.060 -2.009", "H 0.859 3.636 2.091", "H -1.873 1.716 0.404", "H 1.355 2.024 -1.177"], "saddle 8": ["N -1.316 0.228 2.036", "Si -0.246 -0.124 0.669", "N 0.551 1.655 0.597", "F 1.095 -0.569 1.573", "N 1.640 -0.411 -1.174", "Si 1.867 -2.091 -1.583", "O -0.480 -1.826 0.348", "N -1.610 -2.167 -0.457", "O -1.196 0.392 -0.651", "O -1.098 2.683 3.308", "O -0.208 1.582 -2.881", "H -2.306 0.220 1.787", "H -1.199 -0.423 2.814", "H 1.071 1.841 -0.263", "H 1.194 1.817 1.377", "H 2.475 0.029 -0.779", "H 0.627 -2.615 -2.197", "H 2.961 -2.292 -2.576", "H 2.236 -2.850 -0.368", "H -0.599 1.185 -2.061", "H -1.274 -2.877 -1.113", "H -0.179 2.370 0.658", "H -2.271 -2.644 0.164", "H -1.690 -0.408 -0.954", "H 1.318 0.176 -1.950", "H -1.144 1.792 2.845", "H -0.061 2.513 -2.658", "H -0.156 2.815 3.491"], "the products' complex": ["N 1.378 -0.415 -1.817", "Si 0.036 -1.139 -1.043", "N -0.772 -1.440 -2.850", "F -0.100 -2.786 -0.887", "N 1.056 1.892 1.162", "Si 1.253 2.939 -0.207", "O 0.857 -0.994 0.497", "N 0.352 -1.726 1.616", "O -1.391 -0.378 -0.671", "O -1.714 1.392 1.450", "O -1.942 -0.965 2.902", "H 1.397 -0.116 -2.786", "H 2.194 -0.106 -1.299", "H -1.686 -1.893 -2.766", "H -0.199 -2.040 -3.450", "H 1.582 2.144 2.000", "H 0.141 2.703 -1.158", "H 2.532 2.769 -0.952", "H 1.194 4.336 0.291", "H -2.707 -1.427 2.529", "H -0.758 1.649 1.495", "H -1.150 -1.294 2.372", "H 0.442 -2.721 1.377", "H -0.929 -0.566 -3.360", "H 1.049 -1.565 2.349", "H -1.435 0.208 0.121", "H 1.144 0.881 0.992", "H -1.826 0.658 2.096"], "saddle 9": ["N 0.127 0.627 2.333", "Si -0.357 0.160 0.431", "N -1.768 -1.006 1.066", "F -1.393 1.510 0.588", "N 1.126 1.336 -0.080", "Si 2.693 0.488 -0.340", "O 0.827 -1.125 0.690", "N 0.522 -2.393 0.112", "O -0.730 -0.169 -1.163", "O -3.237 -0.645 -1.745", "O -0.046 1.624 -2.644", "H 1.060 0.290 2.588", "H 0.109 1.637 2.497", "H -1.442 -1.963 0.862", "H -2.023 -0.965 2.056", "H 0.823 1.723 -1.005", "H 2.531 -0.603 -1.317", "H 3.278 0.077 0.950", "H 3.588 1.513 -0.941", "H -0.413 0.676 -1.940", "H 1.244 2.150 0.533", "H 1.207 -3.029 0.528", "H 0.766 -2.328 -0.883", "H -2.627 -0.860 0.525", "H -3.655 0.218 -1.873", "H -2.267 -0.437 -1.549", "H -0.511 0.225 3.027", "H 0.567 1.270 -3.304"], "intermediate 8": ["N -1.953 -1.215 -0.532", "Si -0.659 0.168 0.014", "N -0.875 0.958 -1.820", "F -2.040 1.126 0.406", "N 0.387 1.772 0.520", "Si 0.872 1.792 2.254", "O -0.684 -0.351 1.702", "N -0.005 -1.557 2.069", "O 0.663 -0.672 -0.486", "O 0.314 -2.757 -1.915", "O 2.684 0.720 -1.196", "H -1.506 -1.945 -1.102", "H -2.753 -0.854 -1.059", "H -1.703 1.550 -1.933", "H -0.926 0.225 -2.533", "H 1.238 1.793 -0.064", "H -0.308 1.976 3.117", "H 1.731 2.999 2.396", "H 1.696 0.613 2.566", "H 3.398 0.531 -0.571", "H -0.130 2.631 0.297", "H -0.691 -2.310 1.945", "H 0.689 -1.703 1.325", "H -0.064 1.527 -2.080", "H 0.501 -1.930 -1.328", "H 0.565 -3.517 -1.371", "H -2.346 -1.678 0.292", "H 1.905 0.108 -0.913"], "saddle 10": ["N 1.427 1.187 -0.874", "Si -0.190 0.412 -0.142", "N -1.508 -0.322 1.055", "F -0.597 1.953 0.435", "N 1.134 0.607 1.905", "Si 1.934 -0.891 2.379", "O 0.692 -1.100 -0.159", "N -0.101 -2.284 -0.257", "O -1.081 0.338 -1.493", "O 0.159 0.959 -3.648", "O -3.607 0.708 -1.143", "H 2.267 0.629 -0.701", "H 1.316 1.248 -1.897", "H -1.482 -1.343 0.904", "H -1.397 -0.133 2.054", "H 1.794 1.375 1.754", "H 3.016 -1.194 1.420", "H 0.937 -1.978 2.472", "H 2.553 -0.744 3.727", "H -4.047 -0.093 -1.462", "H 0.481 0.957 2.611", "H 0.483 -3.018 0.153", "H -0.166 -2.503 -1.256", "H -2.439 0.009 0.781", "H -0.395 0.713 -2.820", "H -0.181 1.817 -3.939", "H 1.610 2.136 -0.534", "H -2.611 0.556 -1.324"], "intermediate 9": ["N -2.149 1.069 -0.987", "Si -0.730 0.343 0.210", "N 0.621 -0.116 1.565", "F -0.857 1.791 1.009", "N -1.796 -0.926 0.712", "Si -1.672 -2.214 1.862", "O 2.458 1.757 -0.790", "N 2.739 1.681 0.610", "O 0.335 0.244 -0.985", "O 1.769 -2.000 -1.092", "O -0.136 0.336 -3.579", "H -1.815 1.922 -1.445", "H -3.020 1.316 -0.507", "H 1.012 -1.057 1.467", "H 0.340 0.002 2.543", "H -2.678 -0.973 0.202", "H -2.910 -3.023 1.765", "H -0.497 -3.089 1.605", "H -1.528 -1.712 3.255", "H -0.292 1.266 -3.797", "H 2.424 -1.921 -0.384", "H 2.750 2.647 0.951", "H 3.704 1.346 0.689", "H 1.422 0.535 1.393", "H 1.637 1.183 -0.904", "H 1.238 -1.153 -1.040", "H -2.393 0.419 -1.742", "H 0.022 0.327 -2.587"]}, "run_times": ["search by a learned potential (OrbMol-v2) plus a model of solvation (28 atoms): 952 s on 32 vCPUs (AMD EPYC).", "convergence of saddles, with the descents to their ends, by B3LYP-D4 in C-PCM water, in PySCF, 17 runs (28 atoms): 275 to 1,282 s each on 8 vCPUs (AMD EPYC, Intel Xeon).", "relaxation of the lowest candidates by B3LYP-D4 in C-PCM water, in PySCF, 12 runs (28 atoms): 44 to 596 s each on 8 vCPUs (AMD EPYC, Intel Xeon).", "vibrations by B3LYP-D4 in C-PCM water, in PySCF, 22 runs (14 to 28 atoms): 147 to 1,456 s each on 16 vCPUs (AMD EPYC, Intel Xeon).", "def2-TZVPD single points in PySCF, in four functionals in SMD water, and in ωB97M-V also in C-PCM and a vacuum, 31 runs (5 to 28 atoms): 28 to 1,302 s each on 4 vCPUs (AMD EPYC, Intel Xeon).", "search by a learned potential (OrbMol-v2) plus a model of solvation, 3 runs (12 to 14 atoms): 124 to 363 s each on 16 vCPUs (AMD EPYC).", "relaxation of the lowest candidates by B3LYP-D4 in C-PCM water, in PySCF, 5 runs (5 to 14 atoms): 19 to 169 s each on 4 vCPUs (AMD EPYC).", "vibrations by B3LYP-D4 in C-PCM water, in PySCF, 4 runs (5 to 14 atoms): 15 to 194 s each on 4 vCPUs (AMD EPYC, Intel Xeon).", "search by a learned potential (OrbMol-v2) plus a model of solvation, 2 runs (5 to 7 atoms): 22 to 72 s each on 4 vCPUs (AMD EPYC)."]}